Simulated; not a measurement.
{"formula": "Ti3VCo4", "space_group": "P4/mmm", "property": "magnetic ground state among collinear orders", "method": {"name": "r²SCAN", "program": "dft", "known_error": "On metals of V to Ni other than oxides and halides in our tests, it told rightly whether a magnet has a net moment or is an antiferromagnet in 82 of 96, made strong magnets' net moments 14% too large on average, and gave moments to 13 of 22 that have no magnetic order. Its competing phases and elements may have used any of our builds. Put on one zero, their energies agreed within 0.13 meV per atom in nine of ten, but about one magnetic run in fifty ended in another state."}, "notes": ["The moments are spins alone, and a site's is that within a sphere whose radius is about 0.4 of its atom's shortest bond.", "A label such as Ti1 counts that element's sites, in the structure's order.", "The polarisation is averaged over about 0.1 eV.", "Moments that are too large can reverse the polarisation's sign, as they do in iron.", "r²SCAN puts the magnetic metals Cr, Fe and Co too low in energy beside many of their compounds, so one that has been made can seem unstable, most of all where that element is among its competing phases.", "In our tests r²SCAN made most magnetic metals' net moments too large, a few by over half. A weak moment can be several times too large, and even a large one may not be real."], "caution": "Some of these results are doubtful; see the notes after them.", "structure": {"cell": {"a": 2.971, "c": 11.791}, "sites": [["Ti", "1a", 0, 0, 0], ["Ti", "2g", 0, 0, 0.2551], ["V", "1b", 0, 0, 0.5], ["Co", "2h", 0.5, 0.5, 0.1268], ["Co", "2h", 0.5, 0.5, 0.3788]], "relaxed_in": "r²SCAN", "starting_structure": "a calculated one from the Alexandria database"}, "values": {"magnetic_order": "ferromagnetic", "kind_of_order_is_decided_in_this_method": true, "net_moment_μB_per_formula_unit": 4.77, "magnetisation_T": 0.53, "site_moments_μB": {"Ti1": -0.3, "Ti2": -0.27, "V": 0.74, "Co1": 1.37, "Co2": 1.47}, "spin_polarisation_at_fermi_level_percent": 65, "list_of_orders": [{"order": "parallel spins", "energy_meV_per_magnetic_atom": 0}, {"order": "spins opposed in none of the Co2–V pairs at 2.54 Å, none of the Co2–Co2 pairs at 2.86 Å, none of the Co1–Co2 pairs at 2.97 Å and 1/5 of the Co1–Co1 pairs at 2.98 Å", "energy_meV_per_magnetic_atom": 19.9}, {"order": "spins opposed in none of the Co2–V pairs at 2.54 Å, none of the Co2–Co2 pairs at 2.86 Å, all of the Co1–Co2 pairs at 2.97 Å and none of the Co1–Co1 pairs at 2.98 Å", "energy_meV_per_magnetic_atom": 36}]}, "ground_state": {"method": "r²SCAN", "program": "dft", "energy_above_hull_meV_per_atom": 4}, "notes_on_the_results": {"notes": ["By their coarse meshes of k-points, the list's energies can be several meV off.", "The opposed moments on Ti are too small to count in the order's name, and over 0.5 μB they would make it ferrimagnetic.", "This is the lowest state found from 28 collinear starts. The list's distances and energies, per V or Co atom, are from rougher runs with fewer k-points, on the structure relaxed from parallel spins. With the two compared states relaxed and with the full k-points, the best other state lies 18.5 meV per V or Co atom higher. The list leaves out further states, from +55 up."]}}